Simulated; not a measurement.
{"material": "Li2In", "space_group": "Cmcm (63)", "method": "Plane-wave PAW DFT in our DFT code, on a perfect, fully ordered crystal, which may really be disordered, or stable only at another pressure or temperature. The main method, r²SCAN, relaxed it at 0 K within its space group, and searched its primitive cell for a lower electronic or magnetic state. Its Fermi surface is in r²SCAN, PBEsol, LAK (the meta-GGA of Lebeda, Aschebrock and Kümmel), HSE06 and r²SCAN with spin–orbit coupling, all from that structure and any moments, with no further search. Spin–orbit coupling is left out unless it's named. The interpolated bands were cut into sheets at a row of energies, for a thermal mean at 295 K, and Chambers's formula was summed over the electrons' semiclassical orbits on them, without magnetic breakdown. Except in any section on phonons, the scattering isn't calculated. Every state is assumed to have either the same mean free path λ or the same relaxation time, whose size then cancels from the weak-field Hall coefficient.", "definitions": "The Hall tensor R is that of E = (R B) × J, and is negative for electrons. Its mean is a third of its trace. The Hall density is 1/|eR|, from that mean, and counts the carriers only for a single round pocket. ρλ is the resistivity times an equal path, and its mean is that of the mean conductivity. The Hall mobility is the size of the mean R over the mean resistivity, so in an anisotropic metal it mixes directions. It's left out where the anisotropy is extreme, or puts it above the mobility for every choice of axes. The ballistic conductance is per area of the named plane. x lies along a, y in the plane of a and b, and z at right angles to both.", "tests": "Our tests, as shares of a Hall tensor's largest component (or of 0.5e-10 m³/C, if that is more), for assumed scattering: in the main method, finer meshes and sheets moved about 4,000 metals' tensors at 0 K by a median 0.3%, about one in 100 by over 10%, and the worst by 56%. Our own sum over the triangles stands in for the orbits where the usual sheets failed, where ρλ differs over tenfold between directions, or where the tensors at 0 and 295 K lie very far apart. In PBEsol, VASP with BoltzTraP2 repeated 131 cells of up to 8 atoms within a median 2.5% for equal paths and 5% for equal times, though a tenth were over about 20% off, and the worst 73%. The finer settings moved the mean transverse magnetoresistance at 100 T nm by a median 0.3% of itself and up to 20%, where it's over 0.001%. HSE06's k-mesh is twice as coarse as the others', and neither it nor the phonons' meshes were tested.", "lab_check": "Our Hall coefficients missed their lab check, which was fixed beforehand for equal paths. In 15 nonmagnetic compounds at room temperature, two of them silicides and none an aluminide, the main method's differed from the measured ones by a median 59%, with one sign wrong, and 5 of 14 elements' signs were wrong too. For equal times the compounds' differed by 57%, with no sign wrong. With the phonons' own scattering they differed by 39%, with no sign wrong, in the 14 that gave a value. Most of the measurements are of films or were read off figures, and three doubtful ones were left out. Other studies of three of our worst misses, which we looked for only afterwards, differ from those used by up to tenfold and lie nearer to ours, so these figures may overstate our errors up to twofold.", "series": ["The In–Li system: Hall coefficients", "Crystals in Cmcm with 2+2 Li and 2 X in the primitive cell: Hall coefficients"], "with_the_phonons'_scattering": "Its phonons weren't calculated, so its stability is unchecked too.", "Hall_coefficient_at_295_K_for_assumed_scattering_1e-10_m3_C": {"r²SCAN": {"equal_mean_free_paths": {"field along a": 3.49, "field along b": 2.11, "field along c": 2.14, "mean": 2.58}, "equal_relaxation_times": {"field along a": 1.61, "field along b": 0.565, "field along c": 1.8, "mean": 1.32}}, "PBEsol": {"equal_mean_free_paths": {"field along a": 3.6, "field along b": 2.25, "field along c": 1.7, "mean": 2.52}, "equal_relaxation_times": {"field along a": 1.93, "field along b": 0.771, "field along c": 1.77, "mean": 1.49}}, "LAK": {"equal_mean_free_paths": {"field along a": 3.62, "field along b": 2.27, "field along c": 1.61, "mean": 2.5}, "equal_relaxation_times": {"field along a": 1.71, "field along b": 0.625, "field along c": 1.65, "mean": 1.33}}, "HSE06": {"equal_mean_free_paths": {"field along a": 3.34, "field along b": 2.06, "field along c": 2.44, "mean": 2.61}, "equal_relaxation_times": {"field along a": 1.47, "field along b": 0.538, "field along c": 1.91, "mean": 1.31}}, "r²SCAN with spin–orbit coupling": {"equal_mean_free_paths": {"field along a": 3.01, "field along b": 1.88, "field along c": 2.41, "mean": 2.43}, "equal_relaxation_times": {"field along a": 0.849, "field along b": 0.324, "field along c": 1.78, "mean": 0.985}}}, "its_mean_for_equal_paths": {"sign": "All 5 methods with a value have it positive, though they share that assumption.", "range_across_methods_1e-10_m3_C": 0.18, "as_percent_of_their_mean_size": 7.1}, "from_that_mean": {"r²SCAN": {"sign": "as of holes", "Hall_density_1e22_per_cm3": 2.42, "Hall_density_per_atom": 0.45, "Hall_mobility_for_each_nm_of_path_cm2_V_s": 1.63}, "PBEsol": {"sign": "as of holes", "Hall_density_1e22_per_cm3": 2.48, "Hall_density_per_atom": 0.461, "Hall_mobility_for_each_nm_of_path_cm2_V_s": 1.64}, "LAK": {"sign": "as of holes", "Hall_density_1e22_per_cm3": 2.5, "Hall_density_per_atom": 0.465, "Hall_mobility_for_each_nm_of_path_cm2_V_s": 1.63}, "HSE06": {"sign": "as of holes", "Hall_density_1e22_per_cm3": 2.39, "Hall_density_per_atom": 0.444, "Hall_mobility_for_each_nm_of_path_cm2_V_s": 1.63}, "r²SCAN with spin–orbit coupling": {"sign": "as of holes", "Hall_density_1e22_per_cm3": 2.56, "Hall_density_per_atom": 0.477, "Hall_mobility_for_each_nm_of_path_cm2_V_s": 1.5}}, "by_band_in_r²SCAN_for_equal_paths": {"about": "The bands near the Fermi level, upwards in energy, but for those with next to no part. Two that a screw axis sticks together on a face of the zone count as one.", "bands": [{"percent_of_the_conductivity": 6.8, "part_of_the_mean_Hall_coefficient_1e-10_m3_C": 1.89}, {"percent_of_the_conductivity": 93.2, "part_of_the_mean_Hall_coefficient_1e-10_m3_C": 0.689}]}, "magnetoresistance": {"about": "The rise of the resistivity in a field, in % and to no finer than 0.001, for equal paths. It depends only on the field times the path. A mean is over fields and currents along x, y and z. These values have no lab check.", "transverse_mean": {"r²SCAN": {"100 T nm": 1.8, "1000 T nm": 35.0}, "PBEsol": {"100 T nm": 1.8, "1000 T nm": 36.0}, "LAK": {"100 T nm": 1.8, "1000 T nm": 36.0}, "HSE06": {"100 T nm": 1.8, "1000 T nm": 35.0}, "r²SCAN with spin–orbit coupling": {"100 T nm": 1.7, "1000 T nm": 37.0}}, "longitudinal_mean": {"r²SCAN": {"100 T nm": 0.46, "1000 T nm": 11.0}, "PBEsol": {"100 T nm": 0.47, "1000 T nm": 12.0}, "LAK": {"100 T nm": 0.46, "1000 T nm": 11.0}, "HSE06": {"100 T nm": 0.45, "1000 T nm": 11.0}, "r²SCAN with spin–orbit coupling": {"100 T nm": 0.37, "1000 T nm": 11.0}}, "in_r²SCAN_at_100_T_nm": {"field along x": {"current along x": 0.39, "current along y": 3.6, "current along z": 1.3}, "field along y": {"current along x": 0.51, "current along y": 0.68, "current along z": 0.92}, "field along z": {"current along x": 0.58, "current along y": 3.9, "current along z": 0.3}}}, "Fermi_surface": {"r²SCAN": {"rho_lambda_1e-16_ohm_m2": {"along a": 16.1, "along b": 22.1, "along c": 12.1, "mean": 15.8}, "mean_speed_1e5_m_s": 9.47, "ballistic_conductance_1e15_S_m2": {"(001)": 0.562, "(100)": 0.464, "(010)": 0.353, "(110)": 0.457, "(101)": 0.504, "(011)": 0.549, "(111)": 0.495}}, "PBEsol": {"rho_lambda_1e-16_ohm_m2": {"along a": 15.9, "along b": 21.0, "along c": 11.8, "mean": 15.4}, "mean_speed_1e5_m_s": 8.86, "ballistic_conductance_1e15_S_m2": {"(001)": 0.577, "(100)": 0.471, "(010)": 0.369, "(110)": 0.466, "(101)": 0.515, "(011)": 0.563, "(111)": 0.507}}, "LAK": {"rho_lambda_1e-16_ohm_m2": {"along a": 15.7, "along b": 20.5, "along c": 12.0, "mean": 15.3}, "mean_speed_1e5_m_s": 9.77, "ballistic_conductance_1e15_S_m2": {"(001)": 0.566, "(100)": 0.477, "(010)": 0.374, "(110)": 0.472, "(101)": 0.514, "(011)": 0.56, "(111)": 0.507}}, "HSE06": {"rho_lambda_1e-16_ohm_m2": {"along a": 16.3, "along b": 22.7, "along c": 12.3, "mean": 16.1}, "mean_speed_1e5_m_s": 10.2, "ballistic_conductance_1e15_S_m2": {"(001)": 0.553, "(100)": 0.458, "(010)": 0.344, "(110)": 0.45, "(101)": 0.496, "(011)": 0.541, "(111)": 0.486}}, "r²SCAN with spin–orbit coupling": {"rho_lambda_1e-16_ohm_m2": {"along a": 16.2, "along b": 23.4, "along c": 12.4, "mean": 16.2}, "mean_speed_1e5_m_s": 9.35, "ballistic_conductance_1e15_S_m2": {"(001)": 0.548, "(100)": 0.458, "(010)": 0.337, "(110)": 0.449, "(101)": 0.494, "(011)": 0.534, "(111)": 0.484}}}, "at_0_K": {"Hall_coefficient_1e-10_m3_C": {"r²SCAN": {"equal_mean_free_paths": {"field along a": 3.25, "field along b": 2.14, "field along c": 2.36, "mean": 2.58}, "equal_relaxation_times": {"field along a": 1.59, "field along b": 0.554, "field along c": 1.85, "mean": 1.33}}}, "largest_change_of_a_component_with_finer_meshes_and_sheets_in_r²SCAN": {"equal_mean_free_paths": {"1e-10_m3_C": 0.017, "percent_of_the_largest_component": 0.5}, "equal_relaxation_times": {"1e-10_m3_C": 0.005, "percent_of_the_largest_component": 0.3}}}, "copper_calculated_likewise": {"Hall_coefficient_at_295_K_1e-10_m3_C": {"with_the_phonons'_scattering": {"r²SCAN": -0.399, "PBEsol": -0.389, "RPBE": -0.477}, "equal_mean_free_paths": {"r²SCAN": -0.357, "PBEsol": -0.358, "LAK": -0.35, "HSE06": -0.375}, "equal_relaxation_times": {"r²SCAN": -0.452, "PBEsol": -0.453, "LAK": -0.444, "HSE06": -0.472}}, "transverse_magnetoresistance_at_100_T_nm_percent": {"r²SCAN": 0.027, "PBEsol": 0.027, "LAK": 0.027, "HSE06": 0.028}}, "structure_in_r²SCAN": {"conventional_cell": {"lengths_A": [4.7377, 9.9855, 4.7195], "angles_deg": [90.0, 90.0, 90.0]}, "primitive_vectors_A": [[2.3689, -4.9928, 0.0], [2.3689, 4.9928, 0.0], [0.0, 0.0, 4.7195]], "fractional_sites": [["Li", 0.9101, 0.0899, 0.25], ["Li", 0.0899, 0.9101, 0.75], ["Li", 0.2579, 0.7421, 0.25], ["Li", 0.7421, 0.2579, 0.75], ["In", 0.5868, 0.4132, 0.25], ["In", 0.4132, 0.5868, 0.75]]}, "run_times": ["r²SCAN relaxation of the crystal, with a search for lower electronic states, in our DFT code (6 atoms): 188 s on 32 vCPUs (Intel Xeon).", "r²SCAN Fermi sheets at 295 K, with their orbits in a magnetic field, in our DFT code (6 atoms): 136 s on 16 vCPUs (AMD EPYC).", "r²SCAN Fermi sheets at 0 K, with their orbits in a magnetic field, in our DFT code, 2 runs (6 atoms): 17 to 43 s each on 16 vCPUs (AMD EPYC, Intel Xeon).", "PBEsol Fermi sheets at 295 K, with their orbits in a magnetic field, in our DFT code (6 atoms): 228 s on 16 vCPUs (Intel Xeon).", "LAK Fermi sheets at 295 K, with their orbits in a magnetic field, in our DFT code (6 atoms): 220 s on 16 vCPUs (Intel Xeon).", "HSE06 Fermi sheets at 295 K, with their orbits in a magnetic field, in our DFT code (6 atoms): 150 s on 16 vCPUs (AMD EPYC).", "r²SCAN with spin–orbit coupling Fermi sheets at 295 K, with their orbits in a magnetic field, in our DFT code (6 atoms): 187 s on 16 vCPUs (AMD EPYC 9755)."]}